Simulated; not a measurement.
{"formula": "Co2FeGa", "space_group": "Fm-3m", "property": "relaxed structure and ground state", "method": {"name": "vdW-DF3-opt2", "program": "VASP 6.6.1", "in_general": "The crystal is relaxed with density functional theory in VASP, a plane-wave PAW code, using vdW-DF3-opt2, a nonlocal van der Waals functional, with spin. DFT starts from a learned potential's guess (PET-MAD or PET-OMat) where that lies near the starting structure, and from the starting structure too where the guess goes far. A few collinear magnetic orders are tried wherever a moment survives, and the relaxation keeps the starting symmetry unless such an order lowers it. All this is at 0 K, for perfectly ordered crystals, without zero-point energy, spin–orbit coupling or a Hubbard U. VASP gives the energies, forces and stresses, and our own optimiser moves the atoms and the cell, with the stress corrected for the finite cutoff.", "caveats": ["This functional's exchange is a GGA's, which makes a magnetic insulator's gap far too narrow, or closes it. In our test rev-vdW-DF2 gave NiCl₂ 1.0 eV, where HSE06 gave 4.2."]}, "notes": ["This functional's exchange is a GGA's, which makes a magnetic insulator's gap far too narrow, or closes it. In our test rev-vdW-DF2 gave NiCl₂ 1.0 eV, where HSE06 gave 4.2."], "values": {"volume_Å3_per_atom": 11.43, "density_g_per_cm3": 8.84, "formation_energy_eV_per_atom": -0.21, "band_gap_eV": 0.0, "magnetic_order": "ferromagnetic", "net_spin_moment_μB_per_formula_unit": 5.01, "largest_atomic_spin_moment_μB": 2.75}, "structure": {"cell": {"a": 5.676}, "sites": [["Co", "8c", 0.25, 0.25, 0.25], ["Fe", "4a", 0, 0, 0], ["Ga", "4b", 0.5, 0.5, 0.5]], "relaxed_in": "vdW-DF3-opt2", "starting_structure": "a measured one from the Crystallography Open Database", "before_relaxation": {"space_group": "Fm-3m", "cell": {"a": 5.737}, "sites": [["Co", "8c", 0.25, 0.25, 0.25], ["Fe", "4a", 0, 0, 0], ["Ga", "4b", 0.5, 0.5, 0.5]]}}, "measured": ["Measured at an unlisted temperature: a = 5.737 Å (Buschow et al., Journal of Magnetism and Magnetic Materials 38, 1, 1983; COD 1524168). The relaxed volume is 3.2% smaller."], "notes_on_the_results": {"notes": ["Relaxed Co₂FeGa: space group Fm-3m, 4 atoms in the primitive cell, 11.43 Å³ per atom, 8.84 g/cm³", "Neighbours: Co has 4 Ga at 2.46 Å, 4 Fe at 2.46 Å and 6 Co at 2.84 Å. Fe has 8 Co at 2.46 Å and 6 Ga at 2.84 Å. Ga has 8 Co at 2.46 Å and 6 Fe at 2.84 Å.", "Formation energy: −0.210 eV per atom, from ferromagnetic hcp Co (space group P6_3/mmc), ferromagnetic bcc Fe (space group Im-3m) and α-Ga (space group Cmce).", "Magnetism: ferromagnetic, with a net moment of 5.01 μB per formula unit (μ₀M = 1.277 T). The moments within atomic spheres, whose radii are about 0.4 of each atom's shortest bond and so grow with it, are Co 1.20, Fe 2.75, Ga −0.04 μB.", "This is the lowest state found from nine collinear starts. On the structure relaxed from parallel spins, rougher runs with fewer k-points give the states these energies in meV per Co or Fe atom, by the share of pairs that are opposed: parallel, 0; 1/4 of Co–Fe at 2.46 Å, 1/3 of Co–Co at 2.84 Å and half of Fe–Fe at 4.01 Å (0.9 μB on Co), +114; 1/4 of Co–Fe at 2.46 Å, half of Co–Co at 2.84 Å and half of Fe–Fe at 4.01 Å (0.9 μB on Co), +135. With each relaxed and with the full k-points, the best other state of short period lies 132 meV per Co or Fe atom higher. An order that turns over less often, as with two layers up and two down, or unevenly, as with one spin in four, lies closer to parallel spins, at +114 meV per Co or Fe atom in the rougher runs, but isn't counted as the best other state. The list leaves out further states, from +156 up.", "Band gap (vdW-DF3-opt2): none, so it is a metal. Its electrons could fill whole bands, but these overlap the next by at least 1.53 eV. The density of states at the Fermi level, averaged over about 0.1 eV, is 0.26 per eV per atom. Its spin polarisation is 66%, in favour of the majority spin."]}, "run_times": {"this_calculation": ["VASP, vdW-DF3-opt2 single point, 11 runs: from 18 s (4 atoms, 8×8×8 k-mesh, light settings) to 3.0 min (8 atoms, 256 k-points, spin-polarised, light settings) on 16 vCPUs, summing to 18 min.", "VASP, vdW-DF3-opt2 single point (16 atoms, 128 k-points, spin-polarised, light settings): 5.9 min on 32 vCPUs (AMD EPYC).", "The learned potential PET-OMat, finite-difference Hessian to precondition DFT's relaxation, 4 runs: from 8 s (4 atoms) to 12 s (8 atoms) on 4 vCPUs (AMD EPYC), summing to 42 s.", "VASP, vdW-DF3-opt2 relaxation, 4 runs (spin-polarised): from 2.3 min (4 atoms, 13×13×13 k-mesh, 3 steps) to 8.4 min (8 atoms, 256 k-points, 4 steps) on 16 vCPUs (AMD EPYC), summing to 22 min.", "VASP, vdW-DF3-opt2 single point with band energies (4 atoms, 13×13×13 k-mesh, bands at 96 k-points, spin-polarised): 90 s on 16 vCPUs (AMD EPYC).", "Together these used 14 vCPU-hours."]}}